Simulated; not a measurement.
{"formula": "Dy2Sn2O7", "space_group": "Fd-3m", "property": "refractive index and optical absorption", "method": {"name": "r²SCAN by independent particles, moved to HSE06's gap, without excitons, local fields, phonons or spin–orbit coupling", "program": "our DFT code"}, "notes": ["The 4f electrons of Dy are held in the core, so every transition from or to them is missing, and the real crystal can absorb light below these onsets.", "The remaining notes are on the crystal's structure and ground state.", "Dy is calculated as trivalent, with its 4f electrons held in the core, so their moment and levels are left out. Its PAW file is pslibrary's, regenerated with an added f projector that was set by agreement with VASP.", "The gap in r²SCAN is usually too narrow, but the 4f levels that are left out, above all Pr's and Tb's, can really lie inside a wide gap, and make the real one narrower still.", "The ground state's values with spin–orbit coupling are our DFT code's without it, plus the changes that VASP finds in r²SCAN, since our DFT code can't add it with our PAW files that hold 4f electrons in the core."], "structure": {"origin_choice": 2, "cell": {"a": 10.385}, "sites": [["Dy", "16c", 0, 0, 0], ["Sn", "16d", 0.5, 0.5, 0.5], ["O", "8a", 0.125, 0.125, 0.125], ["O", "48f", 0.4119, 0.125, 0.125]], "relaxed_in": "r²SCAN", "starting_structure": "a calculated one from the Materials Project"}, "values": {"refractive_index_at_long_wavelengths": 1.94, "electronic_permittivity": 3.77, "refractive_index_at_589_nm": 1.97, "abbe_number": 43, "onset_of_direct_absorption_at_1_per_μm_eV": 5.15, "onset_above_band_gap_eV": 0.61, "onset_of_direct_absorption_at_10_per_μm_eV": 5.75, "direct_absorption_at_589_nm_per_μm": 0, "efficiency_of_an_ideal_solar_cell_0.5_μm_thick_by_direct_absorption_percent": 0.0}, "ground_state": {"method": "r²SCAN", "program": "our DFT code", "energy_above_hull_meV_per_atom": 0, "magnetic_order_without_4f_moments": "none"}, "notes_on_the_results": {"notes": ["Every transition is moved up by 0.94 eV, which makes the least direct gap 4.54 eV, as in HSE06. That is also its band gap.", "The transition across r²SCAN's least direct gap, at Γ, is forbidden or nearly so: its Kane energy 2|p|²/m is under 0.01 eV. The first transition at that point whose mean Kane energy is 1 eV or more lies 0.60 eV higher.", "Direct absorption that is under 1 per μm, but can still matter in a thick piece, begins at the least direct gap of 4.54 eV.", "Up to 12 eV, the mean ε₂, smoothed, has peaks of 2.2 at 6.6 eV, 6.1 at 8.7 eV, 4.2 at 9.9 eV and 4.3 at 11.6 eV.", "The onsets share the error of HSE06's gap. In our tests on crystals other than halides to which it gave 4 to 6 eV, HSE06 missed 14 measured band gaps by 0.4 eV on average, nearly always too narrow, and 28 edges of absorption by as much, either way."], "on_the_method": {"known_error": "We have no test with 4f electrons held in the core, and in our tests on 54 other crystals with direct gaps over 1.2 eV, it missed the refractive index measured below the gap by 3% on average."}}, "run_times": {"this_property": ["Our DFT code, HSE06 single point with band energies (22 atoms, 3×3×3 k-mesh, bands at 3 k-points): 79 s on 16 vCPUs (AMD EPYC).", "Our DFT code, r²SCAN single point with independent-particle optics, 2 runs (22 atoms, 4×4×4 k-mesh): 14 s (1 k-point for the optics, 57 empty bands) and 2.6 min (83 empty bands) on 4 vCPUs (AMD EPYC).", "Together these used 32 vCPU-minutes."]}}